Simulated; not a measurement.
{"formula": "Y2FeRu5B2", "space_group": "P4/mbm", "property": "Mössbauer parameters", "of": {"nucleus": "99Ru"}, "method": {"name": "r²SCAN", "program": "dft", "known_error": "In our tests its isomer shifts missed 11 measured ones by 0.06 mm/s on average, of a range of 1.9."}, "notes": ["The parameters are for atoms at rest. Velocities are for the γ ray of 89.4 keV. The coupling is eQVzz, for the excited level's tabulated quadrupole moment Q of +231 mb (Stone, IAEA, INDC(NDS)-0833, 2021). A site's number counts its element's sites in the structure's order.", "The hyperfine field rests on the calculated magnetic order, leaves out its orbital and dipolar parts, which can be as large, and isn't given as a value. In our tests on two oxides, with parallel spins, it was 0.9 and 2.9 times the measured one.", "The isomer shift is against Ru metal, from the density at the nucleus by a straight line that is fitted to the measured shifts of 11 sites. Four of those are complex ions, which we calculated in salts of our own choice. We haven't compared this nucleus's calculated couplings with measured ones.", "The gradients are those of the magnetic state, whose order, uneven filling of the orbitals or slight distortion can give a site a gradient or an asymmetry that the structure's symmetry forbids.", "Where the asymmetry is near 1, the signs and Vzz's axis say little.", "The remaining notes are on the crystal's structure and ground state.", "r²SCAN puts the magnetic metals Cr, Fe and Co too low in energy beside many of their compounds, so one that has been made can seem unstable, most of all where that element is among its competing phases.", "r²SCAN can give a metal moments that are too large, or that the real one lacks, and can choose the wrong order."], "caution": "The crystal's structure or ground state is in some doubt; see the notes after the results.", "structure": {"cell": {"a": 9.476, "c": 3.087}, "sites": [["Y", "4g", 0.1756, 0.6756, 0], ["Fe", "2a", 0, 0, 0], ["Ru", "2c", 0, 0.5, 0.5], ["Ru", "8j", 0.0692, 0.2152, 0.5], ["B", "4g", 0.3768, 0.8768, 0]], "relaxed_in": "r²SCAN", "starting_structure": "a calculated one from the Alexandria database"}, "values": {"sites": {"Ru1": {"isomer_shift_mm_per_s": -0.14, "quadrupole_coupling_mm_per_s": -0.64, "Vzz_1e21_V_per_m2": -8.22, "asymmetry": 0.83, "Vzz_axis": "at right angles to c", "contact_hyperfine_field_T": null}, "Ru2": {"isomer_shift_mm_per_s": -0.21, "quadrupole_coupling_mm_per_s": 0.34, "Vzz_1e21_V_per_m2": 4.38, "asymmetry": 0.44, "Vzz_axis": "at right angles to c", "contact_hyperfine_field_T": null}}, "mean_isomer_shift_mm_per_s": -0.19}, "ground_state": {"method": "r²SCAN", "program": "dft", "energy_above_hull_meV_per_atom": 33, "magnetic_order": "antiferromagnetic"}, "notes_on_the_results": {"notes": ["At Ru1 the calculation gives a contact hyperfine field of zero.", "At Ru2, a coarser mesh of k-points changes the quadrupole coupling by 0.02 mm/s.", "At Ru2 the calculation gives a contact hyperfine field of size 13.8 T.", "By Löwdin's projections, Ru1's d orbitals hold 7.29 electrons, and dxy + dx²−y² − (dxz + dyz)/2 − dz² is +0.27, with z along the axis of Vzz; Ru2's d orbitals hold 7.37 electrons, and dxy + dx²−y² − (dxz + dyz)/2 − dz² is −0.28, with z along the axis of Vzz. These counts move charge from anions to cations, so they compare only between sites with like neighbours, and to about 0.03 electron. A positive imbalance makes Vzz more positive, but uneven p orbitals, which aren't counted, often outweigh it.", "The remaining notes are on the crystal's structure and ground state.", "A non-collinear magnetic order, of which none was calculated, is likely to be lower."]}, "run_times": {"this_property": ["r²SCAN single point with electric field gradients, 2 runs (20 atoms, spin-polarised): 84 s (650 k-points) and 92 s (324 k-points) on 16 vCPUs (Intel Xeon).", "r²SCAN single point (20 atoms, 324 k-points, spin-polarised): 92 s on 16 vCPUs (Intel Xeon).", "Together these used 71 vCPU-minutes."]}}